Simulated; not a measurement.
{"material": "amorphous Si₀.₇Ga₀.₃O₁.₁₃N₀.₄₈ on GaN", "family": "amorphous insulators on GaN and silicon carbide", "design": {"channel": "GaN", "host": "Si", "guest": "Ga", "share": 0.3, "nitrogen": 0.3}, "what": "one cell of amorphous Si₀.₇Ga₀.₃O₁.₁₃N₀.₄₈", "formula": "Ga14N22O54Si33", "method": "Quenched from the melt with the learned potential PET-MAD, which also gave the vibrations, and relaxed with its cell in r²SCAN (our DFT code). The gap with vibrations is from one snapshot, so its difference from the gap at rest is noisy. A gap is at Γ. It passes over one filled level for every 20 anions, and up to as many empty ones that are spread over fewer than ten atoms. The optical permittivity is from r²SCAN in VASP.", "check_against_measurements": {"summary": "Barriers for holes were compared with 18 photoemission values from three groups, mostly of simple oxides on GaN. A change of insulator within one group's values was 0.63 eV off, against 1.03 eV for predicting no change, but among the metal oxides alone it was hardly better than predicting no change. Barriers for electrons failed the same check (1.6 eV off, no better than no change), and oxynitrides, the interface's own dipole and the other properties are unchecked.", "properties": {"barrier for holes": {"bar": "missed, with an error in a change of 0.63 eV, where 0.5 was allowed and predicting no change gives 1.03", "least_change_taken_as_resolved": "0.65 eV"}}, "failed": {"barrier for electrons": "an error in a change of 1.63 eV, against a bar of 0.50 and 1.60 for predicting no change"}}, "known_limit": "Against 12 measured cases on GaN and SiC, ten of this method's conduction edges were within about 0.8 eV, as often high as low. MgO's was about 3 eV too low, and that of an oxide of Al and Ti 1.5 eV too high. So a change in the barrier for electrons between insulators was no better than predicting none.", "caveats": ["By our own rule, a cell is partly crystallised if its cations' strongest Bragg peak is over half a perfect crystal's. Glassy ones have 0.15 to 0.4 of it, and some lie between.", "The hybrid's gaps of these glasses can miss those of real films by about 2 eV either way. Silica's is 9.9 eV against a measured 8.9 (Afanas'ev and Stesmans, 2000), and MgO's barriers on GaN are 2.3 eV for holes and 0.1 for electrons, against a measured 1.2 and 2.8 (Supardan and colleagues, 2019)."], "quench_ps": 13.8, "partly_crystallised": false, "density_g_cm3": 2.945, "optical_permittivity_zz": 2.805, "gap_ev": {"r2scan": 3.413, "hse06": 4.419, "dielectric_dependent_pbe0": 6.143, "dielectric_dependent_pbe0_with_vibrations": 5.818}, "cations": {"Ga": {"anions_around": 3.714, "median_bond_angstrom": 1.879}, "Si": {"anions_around": 4.0, "median_bond_angstrom": 1.649}}, "largest_force_left_ev_angstrom": 0.033, "structure_from_learned_potential": {"lattice_angstrom": [[12.011, 0.0, 0.0], [0.0, 12.011, 0.0], [0.0, 0.0, 12.011]], "sites_fractional": [["Ga", 0.5554, 0.5388, 0.1849], ["Si", 0.5666, 0.6692, 0.3839], ["O", 0.649, 0.9731, 0.5559], ["Ga", 0.6969, 0.0993, 0.4721], ["N", 0.5502, 0.4593, 0.057], ["N", 0.7968, 0.9593, 0.7478], ["N", 0.4445, 0.8707, 0.6182], ["Si", 0.6427, 0.0375, 0.0652], ["Si", 0.5142, 0.9547, 0.5319], ["N", 0.7859, 0.3671, 0.988], ["Si", 0.0842, 0.3427, 0.3587], ["N", 0.4296, 0.0675, 0.5339], ["Ga", 0.2867, 0.6919, 0.3759], ["N", 0.2495, 0.1336, 0.9303], ["N", 0.2027, 0.355, 0.7007], ["N", 0.2554, 0.1288, 0.6899], ["Si", 0.4728, 0.7518, 0.6839], ["Si", 0.1803, 0.628, 0.8484], ["N", 0.7554, 0.1321, 0.0676], ["Si", 0.4174, 0.8586, 0.3443], ["O", 0.7719, 0.7403, 0.8181], ["O", 0.2113, 0.3502, 0.9294], ["O", 0.8491, 0.4394, 0.4245], ["O", 0.3124, 0.9621, 0.0501], ["Si", 0.4353, 0.9404, 0.099], ["Si", 0.8852, 0.4368, 0.0641], ["O", 0.1849, 0.6954, 0.9615], ["O", 0.425, 0.8862, 0.2164], ["Ga", 0.1519, 0.1178, 0.8065], ["O", 0.5967, 0.2582, 0.9782], ["O", 0.0026, 0.881, 0.7447], ["Ga", 0.1255, 0.832, 0.9922], ["Si", 0.7629, 0.7084, 0.2457], ["O", 0.846, 0.4664, 0.1951], ["O", 0.1868, 0.9158, 0.6241], ["Si", 0.9237, 0.675, 0.0575], ["O", 0.126, 0.2708, 0.2537], ["N", 0.0719, 0.0039, 0.3823], ["Si", 0.314, 0.259, 0.9335], ["Si", 0.6514, 0.6892, 0.8031], ["O", 0.8868, 0.0386, 0.5685], ["O", 0.7685, 0.5968, 0.5617], ["O", 0.3984, 0.2842, 0.5969], ["Si", 0.1387, 0.8596, 0.7418], ["O", 0.5201, 0.9242, 0.3997], ["Ga", 0.1455, 0.8782, 0.4458], ["O", 0.0271, 0.4624, 0.322], ["Si", 0.312, 0.2577, 0.6969], ["O", 0.0628, 0.7867, 0.3372], ["O", 0.0117, 0.144, 0.7728], ["N", 0.8677, 0.9835, 0.9428], ["N", 0.7917, 0.0563, 0.363], ["O", 0.6411, 0.4268, 0.6098], ["Si", 0.6741, 0.3266, 0.5231], ["O", 0.0037, 0.4068, 0.5877], ["Ga", 0.9375, 0.0315, 0.7169], ["O", 0.1727, 0.3653, 0.4602], ["O", 0.7543, 0.1686, 0.8525], ["O", 0.5601, 0.5635, 0.4704], ["Si", 0.2375, 0.6627, 0.6234], ["Ga", 0.8789, 0.8475, 0.8574], ["Si", 0.4662, 0.2009, 0.5144], ["O", 0.5921, 0.6564, 0.6681], ["Si", 0.1974, 0.4331, 0.823], ["N", 0.1819, 0.9262, 0.8646], ["Si", 0.7835, 0.9609, 0.2554], ["Ga", 0.0502, 0.253, 0.127], ["O", 0.0145, 0.6535, 0.1559], ["O", 0.5516, 0.2789, 0.1983], ["O", 0.379, 0.2806, 0.8152], ["O", 0.8066, 0.7105, 0.1181], ["N", 0.1245, 0.8495, 0.1434], ["O", 0.0914, 0.5205, 0.8355], ["O", 0.3922, 0.2846, 0.04], ["N", 0.5403, 0.7819, 0.8102], ["O", 0.8928, 0.5566, 0.0004], ["N", 0.8431, 0.6381, 0.3455], ["O", 0.9829, 0.2672, 0.422], ["O", 0.1897, 0.5406, 0.5922], ["O", 0.2139, 0.6517, 0.2535], ["O", 0.2858, 0.5399, 0.8286], ["Si", 0.1087, 0.7305, 0.2203], ["N", 0.6285, 0.6531, 0.2545], ["Si", 0.7565, 0.0301, 0.8636], ["Si", 0.2949, 0.9998, 0.922], ["Si", 0.5246, 0.897, 0.8951], ["O", 0.4124, 0.9692, 0.8549], ["O", 0.644, 0.3572, 0.3924], ["Si", 0.5188, 0.3193, 0.0726], ["Si", 0.8954, 0.5064, 0.3168], ["O", 0.777, 0.8327, 0.2979], ["O", 0.6619, 0.7422, 0.4507], ["O", 0.2093, 0.7267, 0.5061], ["O", 0.8541, 0.7983, 0.5316], ["O", 0.6457, 0.5666, 0.8535], ["O", 0.2885, 0.8751, 0.3808], ["O", 0.4764, 0.4597, 0.2883], ["O", 0.677, 0.9605, 0.1711], ["O", 0.004, 0.3789, 0.0685], ["Ga", 0.938, 0.0589, 0.4247], ["Si", 0.9118, 0.3519, 0.5047], ["O", 0.509, 0.0554, 0.0924], ["N", 0.4372, 0.7204, 0.3731], ["Si", 0.1418, 0.4145, 0.5852], ["N", 0.171, 0.7199, 0.7363], ["Ga", 0.6689, 0.4682, 0.9598], ["O", 0.372, 0.6654, 0.654], ["Si", 0.732, 0.2356, 0.9708], ["Ga", 0.0419, 0.9387, 0.2405], ["Si", 0.7921, 0.6966, 0.4702], ["Ga", 0.7864, 0.9132, 0.6005], ["N", 0.9025, 0.9817, 0.1825], ["N", 0.6363, 0.9831, 0.9271], ["O", 0.9957, 0.1375, 0.0553], ["O", 0.4933, 0.8486, 0.018], ["O", 0.9665, 0.765, 0.964], ["Ga", 0.3229, 0.0046, 0.6301], ["N", 0.6079, 0.204, 0.5413], ["Si", 0.528, 0.339, 0.3191], ["O", 0.4489, 0.2554, 0.3902], ["Si", 0.6404, 0.5575, 0.5773], ["Si", 0.8863, 0.0559, 0.0631], ["O", 0.8038, 0.2886, 0.5538]]}, "structure_after_r2scan": {"lattice_angstrom": [[11.854, 0.075, -0.293], [0.075, 12.117, -0.37], [-0.293, -0.37, 12.09]], "sites_fractional": [["Ga", 0.5481, 0.5294, 0.1913], ["Si", 0.5727, 0.673, 0.3812], ["O", 0.6513, 0.9757, 0.5605], ["Ga", 0.7135, 0.0976, 0.4935], ["N", 0.5444, 0.4492, 0.0605], ["N", 0.7898, 0.945, 0.7541], ["N", 0.4519, 0.8737, 0.6155], ["Si", 0.6402, 0.0408, 0.0705], ["Si", 0.5157, 0.957, 0.5325], ["N", 0.7741, 0.362, 0.9839], ["Si", 0.0935, 0.3474, 0.3505], ["N", 0.4342, 0.0715, 0.5406], ["Ga", 0.2916, 0.6935, 0.3785], ["N", 0.2389, 0.1411, 0.9171], ["N", 0.2079, 0.362, 0.6924], ["N", 0.2518, 0.1392, 0.6736], ["Si", 0.4759, 0.7574, 0.6802], ["Si", 0.1862, 0.6331, 0.8452], ["N", 0.7554, 0.1322, 0.0731], ["Si", 0.4146, 0.8584, 0.3384], ["O", 0.7678, 0.7325, 0.8292], ["O", 0.2101, 0.3583, 0.9172], ["O", 0.8502, 0.4407, 0.4085], ["O", 0.3049, 0.9892, 0.0565], ["Si", 0.4281, 0.953, 0.1044], ["Si", 0.8831, 0.4318, 0.0546], ["O", 0.1912, 0.697, 0.9626], ["O", 0.4129, 0.896, 0.2156], ["Ga", 0.1492, 0.1395, 0.7832], ["O", 0.5877, 0.2437, 0.9827], ["O", 0.9994, 0.8766, 0.7462], ["Ga", 0.1302, 0.8315, 0.0006], ["Si", 0.7638, 0.7039, 0.2418], ["O", 0.8508, 0.4673, 0.1852], ["O", 0.1913, 0.9174, 0.6429], ["Si", 0.9207, 0.6678, 0.0514], ["O", 0.1405, 0.2792, 0.2444], ["N", 0.0745, 0.9977, 0.4], ["Si", 0.309, 0.2625, 0.9268], ["Si", 0.6439, 0.6869, 0.8129], ["O", 0.8717, 0.0372, 0.5801], ["O", 0.7786, 0.6032, 0.5572], ["O", 0.4062, 0.2875, 0.5999], ["Si", 0.1388, 0.86, 0.7507], ["O", 0.518, 0.9243, 0.4004], ["Ga", 0.1456, 0.8697, 0.4506], ["O", 0.0346, 0.4671, 0.3194], ["Si", 0.3166, 0.2632, 0.6911], ["O", 0.0603, 0.7845, 0.334], ["O", 0.0021, 0.1429, 0.7741], ["N", 0.8645, 0.9779, 0.9489], ["N", 0.7918, 0.0491, 0.3719], ["O", 0.6547, 0.4361, 0.6047], ["Si", 0.6806, 0.3285, 0.5196], ["O", 0.0099, 0.4138, 0.5745], ["Ga", 0.9286, 0.0219, 0.7324], ["O", 0.1846, 0.3676, 0.4552], ["O", 0.7457, 0.1558, 0.8574], ["O", 0.5656, 0.5736, 0.4674], ["Si", 0.2384, 0.6673, 0.6223], ["Ga", 0.8769, 0.8402, 0.8628], ["Si", 0.4725, 0.2016, 0.5161], ["O", 0.5986, 0.6569, 0.6711], ["Si", 0.201, 0.4404, 0.8161], ["N", 0.1758, 0.9185, 0.88], ["Si", 0.7836, 0.9575, 0.2579], ["Ga", 0.0566, 0.2517, 0.1202], ["O", 0.0175, 0.6495, 0.148], ["O", 0.546, 0.2745, 0.1993], ["O", 0.38, 0.2791, 0.8158], ["O", 0.8041, 0.7005, 0.1151], ["N", 0.1294, 0.8463, 0.1516], ["O", 0.0944, 0.5286, 0.8243], ["O", 0.3832, 0.2836, 0.0405], ["N", 0.5334, 0.7837, 0.8129], ["O", 0.8905, 0.5471, 0.9922], ["N", 0.8497, 0.6393, 0.3424], ["O", 0.9913, 0.2752, 0.4018], ["O", 0.1943, 0.5451, 0.5869], ["O", 0.2154, 0.6479, 0.2547], ["O", 0.2928, 0.5433, 0.8285], ["Si", 0.1106, 0.7275, 0.2188], ["N", 0.6305, 0.6466, 0.2537], ["Si", 0.748, 0.02, 0.8698], ["Si", 0.2809, 0.0073, 0.9259], ["Si", 0.5117, 0.9001, 0.899], ["O", 0.3978, 0.9721, 0.857], ["O", 0.6418, 0.356, 0.393], ["Si", 0.5137, 0.3127, 0.0748], ["Si", 0.9005, 0.5075, 0.3098], ["O", 0.7751, 0.8304, 0.2926], ["O", 0.6706, 0.748, 0.4504], ["O", 0.2093, 0.7292, 0.5065], ["O", 0.8667, 0.7999, 0.5318], ["O", 0.6296, 0.5724, 0.8687], ["O", 0.2874, 0.8683, 0.3831], ["O", 0.4698, 0.4546, 0.2901], ["O", 0.6773, 0.9609, 0.1684], ["O", 0.0008, 0.367, 0.0546], ["Ga", 0.9352, 0.0362, 0.4405], ["Si", 0.918, 0.356, 0.4855], ["O", 0.5079, 0.0619, 0.1024], ["N", 0.4412, 0.7221, 0.3612], ["Si", 0.1488, 0.42, 0.577], ["N", 0.1752, 0.7217, 0.737], ["Ga", 0.6549, 0.4654, 0.961], ["O", 0.3758, 0.6699, 0.6474], ["Si", 0.725, 0.2289, 0.9746], ["Ga", 0.0437, 0.9352, 0.2492], ["Si", 0.8018, 0.6969, 0.4678], ["Ga", 0.782, 0.9027, 0.6043], ["N", 0.902, 0.9781, 0.1883], ["N", 0.6275, 0.9822, 0.9324], ["O", 0.999, 0.1255, 0.0702], ["O", 0.4786, 0.8582, 0.0185], ["O", 0.9634, 0.7571, 0.9663], ["Ga", 0.3262, 0.009, 0.632], ["N", 0.6172, 0.2092, 0.5441], ["Si", 0.5219, 0.335, 0.3208], ["O", 0.4496, 0.2534, 0.3928], ["Si", 0.6508, 0.5637, 0.5737], ["Si", 0.8854, 0.0513, 0.0726], ["O", 0.8155, 0.2929, 0.5374]]}, "run_times": ["r²SCAN and HSE06 on the channel's crystal in our DFT code (4 atoms): 11 s on 16 vCPUs (Intel Xeon).", "melt, quench and vibrations of the glass with PET-MAD, 6 runs (123 atoms): 2,145 to 3,449 s each on 4 vCPUs (AMD EPYC).", "r²SCAN relaxation of the glass in our DFT code, 6 runs (123 atoms): 153 to 529 s each on 16 vCPUs (AMD EPYC, Intel Xeon).", "levels of the glass in our DFT code, once with HSE06 and twice with dielectric-dependent PBE0, 6 runs (123 atoms): 252 to 461 s each on 16 vCPUs (AMD EPYC, Intel Xeon).", "melt and quench of the insulator on the channel with PET-MAD, 10 runs (306 atoms): 658 to 2,105 s each on 16 vCPUs (AMD EPYC, Intel Xeon).", "r²SCAN relaxation of the stack in our DFT code, 10 runs (396 atoms): 363 to 963 s each on 16 vCPUs (AMD EPYC, Intel Xeon)."]}